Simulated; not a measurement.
{"formula": "Ta3N5", "space_group": "Cmcm", "property": "the gap and the moments in a hybrid functional", "method": {"name": "a hybrid functional, starting from the crystal as relaxed in r²SCAN", "program": "dft", "settings": {"hybrid": "r2SCANh"}, "run_in": "r²SCANh", "as_run": ["The DFT code calculated the crystal as relaxed in r²SCAN, with no atom moved, in r²SCANh, which has 10% exact exchange at every range, with the rest of exchange and correlation from r²SCAN."], "in_general": "Bands and any moments are made self-consistent in the hybrid from the ground state's magnetic order, with atoms held and without spin–orbit coupling. The less a crystal screens, the more exact exchange it needs. In our tests against 125 nonmagnetic solids' measured gaps, HSE06 was mostly nearer where PBE0 gave under 5 eV, which averaged 0.5 too wide. PBE0 was nearer above. Beyond 6.5 eV both fell short. The DFT code gives the levels and the moments, and our own scripts find the band edges among them."}, "notes": ["The DFT code calculated the crystal as relaxed in r²SCAN, with no atom moved, in r²SCANh, which has 10% exact exchange at every range, with the rest of exchange and correlation from r²SCAN."], "values": {"band_gap_by_r²SCANh_in_eV": 2.22}, "structure": {"cell": {"a": 3.873, "b": 10.261, "c": 10.296}, "sites": [["Ta", "4c", 0, 0.1968, 0.25], ["Ta", "8f", 0, 0.1333, 0.56], ["N", "4c", 0, 0.763, 0.25], ["N", "8f", 0, 0.047, 0.1188], ["N", "8f", 0, 0.3079, 0.0741]], "relaxed_in": "r²SCAN", "starting_structure": "a measured one from the Crystallography Open Database"}, "notes_on_the_results": {"notes": ["Band gap (r²SCANh): 2.22 eV, indirect, from a point near k = (0.29, 0, 0) to the zone-boundary point k = (0, 1, 0). The least direct gap is 2.45 eV, at a point near k = (0, 0.5, 0). r²SCAN's own gap is 1.60 eV, and its least direct gap is 1.84 eV. Here k is in the reciprocal axes of the conventional cell."]}, "run_times": {"this_calculation": ["r²SCANh single point with band energies (16 atoms, 81 k-points, bands at 10 k-points): 2.0 min on 16 vCPUs (AMD EPYC)."]}}